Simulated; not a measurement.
{"formula": "Ce2NpO6", "space_group": "P-3m1", "property": "magnetic ordering temperature, exchange couplings and magnons", "method": {"name": "r²SCAN+U (U = 1 eV on Ce and 1 eV on Np) fit to collinear orders' energies, with a classical Monte Carlo", "program": "The DFT code and UppASD 6.0.2", "known_error": "Our tests had too few crystals with such spins to give its error."}, "notes": ["These values belong to the calculated collinear order, which may well not be the real one, and another order would have others.", "The couplings are from the energies of collinear orders, with the relaxed crystal held. 14 runs were made, in cells of up to 36 atoms. The k-meshes have 36 to 144 points.", "The Curie–Weiss temperature is much rougher than an ordering temperature, and can have the wrong sign where couplings compete.", "With the same couplings, quantum spins S would have mean-field and Curie–Weiss temperatures (S + 1)/S times as large as these classical ones.", "With a U the couplings and magnons may still be too strong. Classical spins order too low, which can hide that in the temperature.", "The remaining notes are on the crystal's structure and ground state.", "The ground state's moments on neptunium are the spins alone, without the orbital moments that spin–orbit coupling brings. The real moments on neptunium, and their order, may be quite different, or they may vanish.", "In our tests on UO₂, CeO₂ and CeF₃, the gap in r²SCAN+U was about 1 to 3 eV too narrow (against the measured gaps in Chen and Kaltsoyannis, J. Phys. Chem. C 126, 11426, 2022; Lukens et al., Chemical Science, 2023; and Itoh et al., Journal of Luminescence, 2009).", "With spin–orbit coupling a gap in r²SCAN+U is usually too narrow, so it needn't be nearer the real one than the gap without.", "r²SCAN+U can choose the wrong magnetic order, or give one to a crystal that really has none."], "caution": "Some of these results are doubtful; see the notes after them.", "values": {"curie_temperature_K": null}, "structure": {"cell": {"a": 3.847, "c": 9.411}, "sites": [["Ce", "2d", "1/3", "2/3", 0.3332], ["Np", "1a", 0, 0, 0], ["O", "2c", 0, 0, 0.2486], ["O", "2d", "1/3", "2/3", 0.0821], ["O", "2d", "1/3", "2/3", 0.5836]], "relaxed_in": "r²SCAN+U (U = 1 eV on Ce and 1 eV on Np)", "starting_structure": "a guess, made by putting other elements into another crystal's structure, and relaxing or resizing it with learned potentials"}, "ground_state": {"method": "r²SCAN+U", "program": "dft", "energy_above_hull_meV_per_atom": 0, "magnetic_order": "ferromagnetic", "kind_of_order_is_decided_in_this_method": false}, "notes_on_the_results": {"notes": ["Because of the f moments of Np, none of the figures below is given as a value.", "They are fitted to E = −Σ J e·e over pairs of unit vectors, so a positive J favours parallel spins. There are 4 couplings, out to 9.4 Å, which take in those of longer bonds. Of the couplings, 1 is too small to tell from none, and taken as none. The fit misses the energies by 0.01 meV per spin, where those energies span 4.7 meV per spin. The spins are Np 3.0 μB, by the orders' net moments. Spin–orbit coupling is left out, and the functional describes the f moments of Np badly, so what follows may be far from the truth.", "The chief couplings in meV, each with the first atom's number of such neighbours: Np–Np +1.13 (6 at 3.85 Å), +0.01 (6 at 6.66 Å), +0.03 (6 at 7.69 Å).", "All of one atom's couplings add up to: Np +7.04 meV.", "In the model this order is stable against every small turn, so no spiral, canting or other order lies lower.", "In a classical Monte Carlo (UppASD) it orders at 14 K, against 27 K in mean field. In one direction its order has next to no stiffness, since its layers or chains are hardly coupled or since couplings cancel, and a lone layer or chain of such spins never quite orders. So the Monte Carlo's figure is only an estimate: the temperature at which the order spreads across the finite sample that was simulated, or across one of its layers. Whether and where the real crystal orders would depend on its anisotropy and on quantum fluctuations, which are left out. The Curie–Weiss temperature is +27 K for these classical spins.", "Magnons, by UppASD's linear spin-wave theory without anisotropy: their band is 7.0 meV wide, and some spins twist almost freely, at least in one direction, so no stiffness is given for the long waves.", "The remaining notes are on the crystal's structure and ground state.", "The magnetic order is undecided, since the lowest states are too close to rank with confidence."]}, "run_times": {"this_property": ["r²SCAN+U single point, 12 runs (spin-polarised): from 27 s (18 atoms, 72 k-points) to 3.9 min (36 atoms, 48 k-points) on 16 vCPUs, summing to 24 min.", "r²SCAN+U single point, 2 runs (18 atoms, 144 k-points, spin-polarised): 4.0 min each on 4 vCPUs (Intel Xeon).", "UppASD, classical Heisenberg Monte Carlo temperature scan with the model's ground state and spin waves (1 spin and 9 couplings per cell, supercells of some thousands of spins): 30 s on 16 vCPUs (AMD EPYC).", "Together these used 7.2 vCPU-hours."]}}